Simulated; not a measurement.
{"formula": "RbKAgBr3", "space_group": "P2_1/m", "property": "electric field gradients and quadrupole couplings", "method": {"name": "r²SCAN+rVV10", "program": "dft", "known_error": "In our tests on 74 crystals, 83 quadrupole couplings of various elements lay typically 10% from the measured ones, and within 25% four times in five, though small ones can be far off."}, "notes": ["The gradients are for atoms at rest. Vzz is the tensor's principal value of largest size. A coupling is the size of eQVzz/h, for the isotope's tabulated quadrupole moment Q (Stone, IAEA, INDC(NDS)-0833, 2021). A site's number counts its element's sites in the structure's order.", "The remaining notes are on the crystal's structure and ground state.", "r²SCAN+rVV10 puts Cu's and Ag's filled d levels too high, so such a compound's gap is typically 1 to 2 eV too narrow, and can close."], "structure": {"cell": {"a": 9.658, "b": 4.468, "c": 9.949, "beta": 102.94}, "sites": [["Rb", "2e", 0.188, 0.25, 0.2196], ["K", "2e", 0.6584, 0.25, 0.1519], ["Ag", "2e", 0.0803, 0.25, 0.5842], ["Br", "2e", 0.0946, 0.25, 0.8549], ["Br", "2e", 0.5683, 0.25, 0.8221], ["Br", "2e", 0.7874, 0.25, 0.4897]], "relaxed_in": "r²SCAN+rVV10", "starting_structure": "a calculated one from the Alexandria database"}, "values": {"sites": {"Rb": {"Vzz_1e21_V_per_m2": 2.8, "asymmetry": 0.42, "isotope": "87Rb", "quadrupole_coupling_size_MHz": 9.04, "highest_NQR_line_MHz": 4.65}, "K": {"Vzz_1e21_V_per_m2": -0.42, "asymmetry": 0.61, "isotope": "39K", "quadrupole_coupling_size_MHz": 0.614, "highest_NQR_line_MHz": 0.326}, "Ag": {"Vzz_1e21_V_per_m2": -2.54, "asymmetry": 0.11}, "Br1": {"Vzz_1e21_V_per_m2": 15.3, "asymmetry": 0.08, "Vzz_axis": "along c (towards a neighbouring Ag)", "isotope": "79Br", "quadrupole_coupling_size_MHz": 115, "highest_NQR_line_MHz": 57.3}, "Br2": {"Vzz_1e21_V_per_m2": 1.92, "asymmetry": 0.19, "Vzz_axis": "along a", "isotope": "79Br", "quadrupole_coupling_size_MHz": 14.3, "highest_NQR_line_MHz": 7.2}, "Br3": {"Vzz_1e21_V_per_m2": -15.8, "asymmetry": 0.14, "Vzz_axis": "at 75° to its shortest bond (to Ag)", "isotope": "79Br", "quadrupole_coupling_size_MHz": 118, "highest_NQR_line_MHz": 59.3}}}, "ground_state": {"method": "r²SCAN+rVV10", "program": "dft", "energy_above_hull_meV_per_atom": 38, "magnetic_order": "none"}, "notes_on_the_results": {"notes": ["By Löwdin's projections, Br1's p orbital along the axis of Vzz holds 1.83 electrons, and the two across it 1.94 each on average; Br2's p orbital along the axis of Vzz holds 1.93 electrons, and the two across it 1.94 each on average; Br3's p orbital along the axis of Vzz holds 1.93 electrons, and the two across it 1.82 each on average. These counts move charge from anions to cations, so they compare only between sites with like neighbours, and to about 0.03 electron. In our tests an imbalance of under 0.2 electron followed the gradient poorly."]}, "run_times": {"this_property": ["r²SCAN+rVV10 single point with electric field gradients (12 atoms, 90 k-points): 9 s on 16 vCPUs (Intel Xeon).", "r²SCAN+rVV10 single point (12 atoms, 90 k-points): 16 s on 16 vCPUs (Intel Xeon).", "Together these used 6.7 vCPU-minutes."]}}